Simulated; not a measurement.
{"formula": "RuCl2F", "space_group": "Immm", "property": "one free layer's structure and bands, and the energy to peel it off the crystal", "method": {"name": "r²SCAN+rVV10", "program": "dft", "known_error": "Layers with moments or a Hubbard U are all but untested against measurement, and in our tests of r²SCAN+rVV10 on others its exfoliation energies lay within the wide scatter of measurements for three crystals and 35% under the one measurement for a fourth, and of gapless layers only graphene has been compared, whose work function it put 0.3 eV too low."}, "notes": ["The layer's values leave out spin–orbit coupling.", "The free layer keeps the order of spins that it has within the crystal, and no other was tried.", "Without a Hubbard U, r²SCAN can turn an insulating oxide or halide with moments into a metal, so the real layer may have a gap.", "The shortest contact between the crystal's layers is Cl–Cl.", "The layer was relaxed with about 14 Å of vacuum between its images, keeping its symmetry, and wasn't tested for distortions or unstable vibrations. Its cell is converged to about 0.3% by its stress, with any steps made between relaxations in fixed cells.", "The space group and the ground state are the bulk crystal's, as are the sizes of the errors in the later notes, though their warnings about the method hold for the layer too.", "The remaining notes are on the crystal's structure and ground state.", "Without a U, r²SCAN+rVV10 can turn an insulating oxide or halide with moments into a metal.", "r²SCAN+rVV10 can give a metal moments that are too large, or that the real one lacks, and can choose the wrong order."], "caution": "The crystal's structure or ground state is in some doubt; see the notes after the results.", "values": {"exfoliation_energy_meV_per_Å2": 15.9, "exfoliation_energy_meV_per_atom": 55, "layer_band_gap_eV": 0.0, "layer_states_at_fermi_level_per_eV_per_atom": 0.48, "layer_gap_of_one_spin_eV": 1.18, "layer_work_function_eV": 5.85, "layer_magnetic_order": "ferromagnetic", "layer_net_moment_μB_per_formula_unit": 1.0, "layer_thickness_between_outermost_nuclei_Å": 3.18, "layer_strain_when_freed_percent": {"least": -0.7, "greatest": -0.1}, "layer_spacing_in_the_crystal_Å": 5.47, "shortest_contact_between_layers_Å": 3.52}, "structure": {"free_layer": {"layer_group_in_its_standard_setting": "pmmm", "cell": {"a": 3.475, "b": 3.952, "gamma": 90.0}, "columns": ["element", "x", "y", "height_Å", "moment_within_its_sphere_μB"], "atoms": [["Ru", 0.0, 0.0, 0.0, 0.6], ["Cl", 0.5, 0.0, -1.588, 0.03], ["Cl", 0.5, 0.0, 1.588, 0.03], ["F", 0.0, 0.5, 0.0, 0.1]], "relaxed_in": "r²SCAN+rVV10"}, "bulk_crystal": {"cell": {"a": 3.498, "b": 3.954, "c": 10.949}, "sites": [["Ru", "2a", 0, 0, 0], ["Cl", "4j", 0.5, 0, 0.1438], ["F", "2d", 0.5, 0, 0.5]], "relaxed_in": "r²SCAN+rVV10", "starting_structure": "a calculated one from the Alexandria database"}}, "ground_state": {"method": "r²SCAN+rVV10", "program": "dft", "energy_above_hull_meV_per_atom": 28, "magnetic_order": "ferromagnetic", "kind_of_order_is_decided_in_this_method": false}, "notes_on_the_results": {"notes": ["The layer is a half-metal, whose Fermi level lies in the gap of one spin.", "The remaining notes are on the crystal's structure and ground state.", "The magnetic order is undecided, since the lowest states are too close to rank with confidence.", "The ground state leaves out spin–orbit coupling, which is strong on Ru, and can change or remove the moments, and with them the order and any gap."]}, "run_times": {"this_property": ["r²SCAN+rVV10 single point, 3 runs (4 atoms, 2,688 k-points, spin-polarised): 19 to 34 s each on 16 vCPUs, summing to 84 s.", "r²SCAN+rVV10 single point, 2 runs (4 atoms, 224 k-points, spin-polarised, cell with vacuum): 28 to 31 s each on 4 vCPUs (Intel Xeon).", "r²SCAN+rVV10 relaxation in a fixed cell, 4 runs (4 atoms, 224 k-points, spin-polarised, cell with vacuum): from 9 s to 14 s (both of those: 4 steps) on 16 vCPUs (Intel Xeon), summing to 46 s.", "r²SCAN+rVV10 single point with band energies, 2 runs (4 atoms, 224 k-points, spin-polarised, cell with vacuum): 18 s (bands at 44 k-points) and 22 s (bands at 206 k-points) on 16 vCPUs (Intel Xeon).", "r²SCAN+rVV10 single point with band energies (4 atoms, 224 k-points, bands at 27 k-points, spin-polarised, cell with vacuum): 56 s on 4 vCPUs (Intel Xeon).", "Together these used 53 vCPU-minutes."]}}